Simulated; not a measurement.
{"formula": "AuSb", "space_group": "P6_3/mmc", "property": "orbital make-up of the electronic states", "method": {"name": "r²SCAN, with Löwdin's projections of the states", "program": "our DFT code", "known_error": "In our tests on 61 crystals, our DFT code and VASP agreed within 0.05 eV on a centre and 1 point on a share nine times in ten, but another choice of orbitals often changes a share by 10 to 60% of itself, and typically moves a centre by 0.1 eV, or by 0.3 for an early metal's d and 0.7 for a metal's p."}, "notes": ["Our DFT code projects the states on free atoms' orbitals, made orthogonal by Löwdin's method, and our own script averages over energy, so counts and shares are approximate.", "A shell's centre is the mean energy of the middle 80% of its filled states, over all its element's atoms, and its marks are the means around their 10% and 90% points. Its count includes its share of the bonds, so a formally empty shell has one too.", "Energies are from the Fermi level, and states are counted down to −12 eV, or −17 for Sb 5s and Sb 5p. A shell may have gaps between its marks, so its centre is a mean and needn't be a level. Weight in a distant band can pull a mark far out, and the centre too.", "Densities of states are of both spins, and are converged to about 5%, except beside narrow peaks and in dips. Those at the Fermi level are averaged over about 0.1 eV, so beside a steep edge they take in its tail.", "The rest of the states lies in shells that aren't named, such as most elements' outer s, or in no orbital, as between the atoms. Most metals' empty p shells aren't projected on, so their neighbours' counts and shares take in part of that weight.", "These states are calculated without spin–orbit coupling, which would split Au 5d and Sb 5p."], "caution": "The crystal's structure or ground state is in some doubt; see the notes after the results.", "values": {"filled_shells": {"Au 5d": {"electrons_per_atom": 9.6, "centre_eV": -5.18, "lower_mark_eV": -6.6, "upper_mark_eV": -3.5}, "Sb 5s": {"electrons_per_atom": 1.9, "centre_eV": -9.41, "lower_mark_eV": -11.3, "upper_mark_eV": -2.9}, "Sb 5p": {"electrons_per_atom": 3.4, "centre_eV": -3.6, "lower_mark_eV": -6.8, "upper_mark_eV": -0.7}}, "states_at_the_fermi_level_per_eV_per_atom": 0.42, "mean_states_per_eV_per_atom_in_ranges_from_the_fermi_level": {"−1.5 to 0 eV": 0.39, "−0.3 to 0 eV": 0.36, "0 to 0.3 eV": 0.49, "0 to 1.5 eV": 0.44}, "shares_at_the_fermi_level_percent": {"Sb 5p": 69, "Au 5d": 14, "Sb 5s": 5, "the rest": 12}, "states_at_the_fermi_level_per_eV_per_atom_of_its_element": {"Au 5d": 0.12, "Sb 5s": 0.042, "Sb 5p": 0.58}}, "structure": {"cell": {"a": 4.423, "c": 5.598}, "sites": [["Au", "2a", 0, 0, 0], ["Sb", "2c", "1/3", "2/3", 0.25]], "relaxed_in": "r²SCAN", "starting_structure": "a calculated one from the Alexandria database"}, "ground_state": {"method": "r²SCAN", "program": "our DFT code", "energy_above_hull_meV_per_atom": 60, "magnetic_order": "none"}, "notes_on_the_results": {"notes": ["Within 1.5 eV of the Fermi level the density of states, per eV and atom and averaged over about 0.1 eV, is highest (0.51) at +0.25 eV. Within 1.5 eV of the Fermi level it is lowest (0.32) at −0.35 eV.", "The remaining notes are on the crystal's structure and ground state.", "Another structure of this formula, one from Alexandria in space group Fm-3m, lies 33 meV per atom below the crystal."]}, "run_times": {"this_property": ["Our DFT code, r²SCAN single point with density of states (4 atoms, 567 k-points, 3,468-point k-mesh for the density of states): 44 s on 4 vCPUs (Intel Xeon)."]}}